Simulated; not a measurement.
{"formula": "FeCo8Ir2", "space_group": "C2/m", "property": "orbital make-up of the electronic states", "method": {"name": "r²SCAN, with Löwdin's projections of the states", "program": "our DFT code", "known_error": "In our tests on 61 crystals, our DFT code and VASP agreed within 0.05 eV on a centre and 1 point on a share nine times in ten, but another choice of orbitals often changes a share by 10 to 60% of itself, and typically moves a centre by 0.1 eV, or by 0.3 for an early metal's d and 0.7 for a metal's p."}, "notes": ["Our DFT code projects the states on free atoms' orbitals, made orthogonal by Löwdin's method, and our own script averages over energy, so counts and shares are approximate.", "A shell's centre is the mean energy of the middle 80% of its filled states, over all its element's atoms, and its marks are the means around their 10% and 90% points. Its count includes its share of the bonds, so a formally empty shell has one too.", "Energies are from the Fermi level, and states are counted down to −12 eV. A shell may have gaps between its marks, so its centre is a mean and needn't be a level. Weight in a distant band can pull a mark far out, and the centre too.", "Densities of states are of both spins, and are converged to about 5%, except beside narrow peaks and in dips. Those at the Fermi level are averaged over about 0.1 eV, so beside a steep edge they take in its tail.", "The rest of the states lies in shells that aren't named, such as most elements' outer s, or in no orbital, as between the atoms. Most metals' empty p shells aren't projected on, so their neighbours' counts and shares take in part of that weight.", "These states are calculated without spin–orbit coupling, which would split Ir 5d.", "The remaining notes are on the crystal's structure and ground state.", "r²SCAN puts the magnetic metals Cr, Fe and Co too low in energy beside many of their compounds, so one that has been made can seem unstable, most of all where that element is among its competing phases.", "r²SCAN can give a metal moments that are too large, or that the real one lacks, and can choose the wrong order."], "values": {"filled_shells": {"Fe 3d": {"electrons_per_atom": 6.7, "centre_eV": -3.16, "lower_mark_eV": -5.1, "upper_mark_eV": -1.1}, "Co 3d": {"electrons_per_atom": 7.7, "centre_eV": -2.89, "lower_mark_eV": -5.1, "upper_mark_eV": -0.9}, "Ir 5d": {"electrons_per_atom": 8.1, "centre_eV": -3.71, "lower_mark_eV": -6.1, "upper_mark_eV": -0.9}}, "states_at_the_fermi_level_per_eV_per_atom": 0.75, "mean_states_per_eV_per_atom_in_ranges_from_the_fermi_level": {"−1.5 to 0 eV": 1.07, "−0.3 to 0 eV": 0.68, "0 to 0.3 eV": 0.88, "0 to 1.5 eV": 1.07}, "shares_at_the_fermi_level_percent": {"Co 3d": 68, "Ir 5d": 16, "Fe 3d": 6, "the rest": 10}, "states_at_the_fermi_level_per_eV_per_atom_of_its_element": {"Fe 3d": 0.47, "Co 3d": 0.71, "Ir 5d": 0.68}}, "structure": {"cell": {"a": 12.96, "b": 3.623, "c": 5.718, "beta": 105.81}, "sites": [["Fe", "2a", 0, 0, 0], ["Co", "4i", 0.0865, 0, 0.4563], ["Co", "4i", 0.179, 0, 0.91], ["Co", "4i", 0.3673, 0, 0.8261], ["Co", "4i", 0.4558, 0, 0.2765], ["Ir", "4i", 0.2741, 0, 0.3546]], "relaxed_in": "r²SCAN", "starting_structure": "a calculated one from the Alexandria database"}, "ground_state": {"method": "r²SCAN", "program": "our DFT code", "energy_above_hull_meV_per_atom": 64, "magnetic_order": "ferromagnetic"}, "notes_on_the_results": {"notes": ["Within 1.5 eV of the Fermi level the density of states, per eV and atom and averaged over about 0.1 eV, is highest (1.54) at −1.00 eV. Within 1.5 eV of the Fermi level it is lowest (0.66) at −0.20 eV."]}, "run_times": {"this_property": ["Our DFT code, r²SCAN single point with density of states (11 atoms, 700 k-points, 4,332-point k-mesh for the density of states, spin-polarised): 5.4 min on 16 vCPUs (Intel Xeon)."]}}